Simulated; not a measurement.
{"formula": "SiC", "space_group": "R3m", "property": "infrared spectrum", "method": {"name": "r²SCAN, from the harmonic vibrations at Γ and the Born charges", "program": "dft", "known_error": "In our tests of r²SCAN on 200 measured infrared and Raman lines of 41 crystals, half of the frequencies were within 1.6% and nine in ten within 7%, soft ones worst, but no intensity was compared with a measurement."}, "notes": ["By symmetry, the optical modes are 15A1 + 15E, seen in both Raman and infrared spectra.", "Only a few kinds of bond are examined in naming a mode's motion, so it may also stretch others.", "The lines are at their harmonic, transverse frequencies. Stability away from Γ wasn't calculated. Intensities are areas, averaged over directions and for a mole of the formula as it's written. A relative one has the largest as 100. Brackets give the direction of the field that is absorbed. Only the main shares of the kinetic energy are given.", "The remaining notes are on the crystal's structure and ground state.", "The gap in r²SCAN is typically 20 to 30% too narrow, by our tests."], "structure": {"cell": {"a": 3.079, "c": 60.41}, "sites": [["Si", "3a", 0, 0, 0], ["Si", "3a", 0, 0, 0.0834], ["Si", "3a", 0, 0, 0.2083], ["Si", "3a", 0, 0, 0.2917], ["Si", "3a", 0, 0, 0.4584], ["Si", "3a", 0, 0, 0.5833], ["Si", "3a", 0, 0, 0.7084], ["Si", "3a", 0, 0, 0.8333], ["C", "3a", 0, 0, 0.0312], ["C", "3a", 0, 0, 0.1146], ["C", "3a", 0, 0, 0.2395], ["C", "3a", 0, 0, 0.3229], ["C", "3a", 0, 0, 0.4896], ["C", "3a", 0, 0, 0.6147], ["C", "3a", 0, 0, 0.7397], ["C", "3a", 0, 0, 0.8646]], "relaxed_in": "r²SCAN", "starting_structure": "a measured one from the Crystallography Open Database"}, "values": {"infrared_active_lines": 30, "strongest_line_cm-1": 800, "its_intensity_km_per_mol": 1673, "total_intensity_km_per_mol": 2581, "highest_polar_longitudinal_frequency_cm-1": 978, "lines": [{"frequency_cm-1": 115, "symmetry": "E (⊥ c)", "relative_intensity": 0, "raman_active": true, "kinetic_energy": "Si 71%, C 29%"}, {"frequency_cm-1": 117, "symmetry": "E (⊥ c)", "relative_intensity": 0, "raman_active": true, "kinetic_energy": "Si 71%, C 29%"}, {"frequency_cm-1": 204, "symmetry": "E (⊥ c)", "relative_intensity": 0, "raman_active": true, "kinetic_energy": "Si 73%, C 27%"}, {"frequency_cm-1": 204, "symmetry": "E (⊥ c)", "relative_intensity": 0, "raman_active": true, "kinetic_energy": "Si 73%, C 27%"}, {"frequency_cm-1": 217, "symmetry": "A1 (∥ c)", "relative_intensity": 0, "raman_active": true, "kinetic_energy": "Si 71%, C 29%"}, {"frequency_cm-1": 217, "symmetry": "A1 (∥ c)", "relative_intensity": 0, "raman_active": true, "kinetic_energy": "Si 71%, C 29%"}, {"frequency_cm-1": 254, "symmetry": "E (⊥ c)", "relative_intensity": 0, "raman_active": true, "kinetic_energy": "Si 74%, C 26%"}, {"frequency_cm-1": 256, "symmetry": "E (⊥ c)", "relative_intensity": 0, "raman_active": true, "kinetic_energy": "Si 74%, C 26%"}, {"frequency_cm-1": 272, "symmetry": "E (⊥ c)", "relative_intensity": 0, "raman_active": true, "kinetic_energy": "Si 75%, C 25%"}, {"frequency_cm-1": 409, "symmetry": "A1 (∥ c)", "relative_intensity": 0, "raman_active": true, "kinetic_energy": "Si 76%, C 24%"}, {"frequency_cm-1": 409, "symmetry": "A1 (∥ c)", "relative_intensity": 0, "raman_active": true, "kinetic_energy": "Si 76%, C 24%"}, {"frequency_cm-1": 553, "symmetry": "A1 (∥ c)", "relative_intensity": 0, "raman_active": true, "kinetic_energy": "Si 87%"}, {"frequency_cm-1": 557, "symmetry": "A1 (∥ c)", "relative_intensity": 0, "raman_active": true, "kinetic_energy": "Si 87%"}, {"frequency_cm-1": 618, "symmetry": "A1 (∥ c)", "relative_intensity": 0, "raman_active": true, "kinetic_energy": "Si 100%"}, {"frequency_cm-1": 769, "symmetry": "E (⊥ c)", "relative_intensity": 0, "raman_active": true, "kinetic_energy": "C 74%, Si 26%", "motion": "stretches Si–C"}, {"frequency_cm-1": 771, "symmetry": "E (⊥ c)", "relative_intensity": 0, "raman_active": true, "kinetic_energy": "C 74%, Si 26%", "motion": "stretches Si–C"}, {"frequency_cm-1": 776, "symmetry": "E (⊥ c)", "relative_intensity": 0, "raman_active": true, "kinetic_energy": "C 74%, Si 26%", "motion": "stretches Si–C"}, {"frequency_cm-1": 784, "symmetry": "E (⊥ c)", "relative_intensity": 0, "raman_active": true, "kinetic_energy": "C 73%, Si 27%", "motion": "stretches Si–C"}, {"frequency_cm-1": 784, "symmetry": "E (⊥ c)", "relative_intensity": 0, "raman_active": true, "kinetic_energy": "C 73%, Si 27%", "motion": "stretches Si–C"}, {"frequency_cm-1": 792, "symmetry": "A1 (∥ c)", "relative_intensity": 52, "raman_active": true, "kinetic_energy": "C 70%, Si 30%", "motion": "stretches Si–C"}, {"frequency_cm-1": 795, "symmetry": "E (⊥ c)", "relative_intensity": 0, "raman_active": true, "kinetic_energy": "C 71%, Si 29%", "motion": "stretches Si–C"}, {"frequency_cm-1": 795, "symmetry": "E (⊥ c)", "relative_intensity": 2, "raman_active": true, "kinetic_energy": "C 71%, Si 29%", "motion": "stretches Si–C"}, {"frequency_cm-1": 800, "symmetry": "E (⊥ c)", "relative_intensity": 100, "raman_active": true, "kinetic_energy": "C 70%, Si 30%", "motion": "stretches Si–C"}, {"frequency_cm-1": 844, "symmetry": "A1 (∥ c)", "relative_intensity": 0, "raman_active": true, "kinetic_energy": "C 100%", "motion": "stretches Si–C"}, {"frequency_cm-1": 875, "symmetry": "A1 (∥ c)", "relative_intensity": 0, "raman_active": true, "kinetic_energy": "C 87%", "motion": "stretches Si–C"}, {"frequency_cm-1": 877, "symmetry": "A1 (∥ c)", "relative_intensity": 0, "raman_active": true, "kinetic_energy": "C 87%", "motion": "stretches Si–C"}, {"frequency_cm-1": 927, "symmetry": "A1 (∥ c)", "relative_intensity": 0, "raman_active": true, "kinetic_energy": "C 76%, Si 24%", "motion": "stretches Si–C"}, {"frequency_cm-1": 927, "symmetry": "A1 (∥ c)", "relative_intensity": 0, "raman_active": true, "kinetic_energy": "C 76%, Si 24%", "motion": "stretches Si–C"}, {"frequency_cm-1": 960, "symmetry": "A1 (∥ c)", "relative_intensity": 0, "raman_active": true, "kinetic_energy": "C 71%, Si 29%", "motion": "stretches Si–C"}, {"frequency_cm-1": 964, "symmetry": "A1 (∥ c)", "relative_intensity": 0, "raman_active": true, "kinetic_energy": "C 71%, Si 29%", "motion": "stretches Si–C"}]}, "measured": ["Measured on SiC (β, F-43m): zone-centre LO phonon 970 cm⁻¹.", "Measured on SiC (3C (zincblende), F-43m): zone-centre LO phonon 974 cm⁻¹ (inelastic X-ray scattering).", "Measured on SiC (cubic, F-43m): zone-centre LO phonon 972 cm⁻¹."], "ground_state": {"method": "r²SCAN", "program": "dft", "energy_above_hull_meV_per_atom": 0, "magnetic_order": "none"}, "notes_on_the_results": {"notes": ["The Born charges, as means over directions and each element's atoms, are 2.72 for Si and −2.72 for C."]}, "run_times": {"this_property": ["r²SCAN DFPT Γ-point phonons, permittivity and Born charges with their ground state (16 atoms, 64 k-points, further k-points of its own for the field's response): 25 s on 16 vCPUs (AMD EPYC)."]}}